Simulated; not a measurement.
{"formula": "Ti2CTe", "space_group": "R3m", "property": "orbital make-up of the electronic states", "method": {"name": "r²SCAN, with Löwdin's projections of the states", "program": "our DFT code", "known_error": "In our tests on 61 crystals, our DFT code and VASP agreed within 0.05 eV on a centre and 1 point on a share nine times in ten, but another choice of orbitals often changes a share by 10 to 60% of itself, and typically moves a centre by 0.1 eV, or by 0.3 for an early metal's d and 0.7 for a metal's p."}, "notes": ["Our DFT code projects the states on free atoms' orbitals, made orthogonal by Löwdin's method, and our own script averages over energy, so counts and shares are approximate.", "A shell's centre is the mean energy of the middle 80% of its filled states, over all its element's atoms, and its marks are the means around their 10% and 90% points. Its count includes its share of the bonds, so a formally empty shell has one too.", "Energies are from the Fermi level, and states are counted down to −17 eV. A shell may have gaps between its marks, so its centre is a mean and needn't be a level. Weight in a distant band can pull a mark far out, and the centre too.", "Densities of states are of both spins, and are converged to about 5%, except beside narrow peaks and in dips. Those at the Fermi level are averaged over about 0.1 eV, so beside a steep edge they take in its tail.", "The rest of the states lies in shells that aren't named, such as most elements' outer s, or in no orbital, as between the atoms. Most metals' empty p shells aren't projected on, so their neighbours' counts and shares take in part of that weight.", "These states are calculated without spin–orbit coupling, which would split Te 5p."], "caution": "The crystal's structure or ground state is in some doubt; see the notes after the results.", "values": {"filled_shells": {"Ti 3d": {"electrons_per_atom": 2.9, "centre_eV": -2.66, "lower_mark_eV": null, "upper_mark_eV": -0.6}, "C 2p": {"electrons_per_atom": 3.4, "centre_eV": -3.58, "lower_mark_eV": -5.2, "upper_mark_eV": -2.4}, "Te 5s": {"electrons_per_atom": 1.7, "centre_eV": -12.63, "lower_mark_eV": -14.3, "upper_mark_eV": -8.7}, "Te 5p": {"electrons_per_atom": 4.4, "centre_eV": -4.37, "lower_mark_eV": null, "upper_mark_eV": -1.5}}, "states_at_the_fermi_level_per_eV_per_atom": 0.23, "mean_states_per_eV_per_atom_in_ranges_from_the_fermi_level": {"−1.5 to 0 eV": 0.44, "−0.3 to 0 eV": 0.17, "0 to 0.3 eV": 0.34, "0 to 1.5 eV": 0.78}, "shares_at_the_fermi_level_percent": {"Ti 3d": 85, "Te 5p": 5, "C 2p": 4, "Te 5s": 1, "the rest": 5}, "states_at_the_fermi_level_per_eV_per_atom_of_its_element": {"Ti 3d": 0.39, "C 2p": 0.038, "Te 5s": 0.008, "Te 5p": 0.045}}, "structure": {"cell": {"a": 3.338, "c": 18.777}, "sites": [["Ti", "3a", 0, 0, 0], ["Ti", "3a", 0, 0, 0.2208], ["C", "3a", 0, 0, 0.607], ["Te", "3a", 0, 0, 0.7755]], "relaxed_in": "r²SCAN", "starting_structure": "a calculated one from the Alexandria database"}, "ground_state": {"method": "r²SCAN", "program": "our DFT code", "energy_above_hull_meV_per_atom": 126, "magnetic_order": "none"}, "notes_on_the_results": {"notes": ["Part of Ti 3d lies far down, among the s bands, which pull its lower mark down to −7.1 eV, so that isn't given as a value.", "Part of Te 5p lies far down, among the s bands, which pull its lower mark down to −7.0 eV, so that isn't given as a value.", "Within 1.5 eV of the Fermi level the density of states, per eV and atom and averaged over about 0.1 eV, is highest (1.28) at +1.35 eV. Within 1.5 eV of the Fermi level it is lowest (0.15) at −0.25 eV.", "The remaining notes are on the crystal's structure and ground state.", "Another structure of this formula, one built by analogy with a form of Ti₂CS, in space group P6_3/mmc, lies 38 meV per atom below the crystal."]}, "run_times": {"this_property": ["Our DFT code, r²SCAN single point with density of states (4 atoms, 12×12×12 k-mesh, 23×23×23 k-mesh for the density of states): 24 s on 16 vCPUs (Intel Xeon)."]}}